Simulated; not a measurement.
{"formula": "Na5Y4Si4O16F", "space_group": "I-4", "property": "Seebeck coefficient against doping and temperature", "of": {"carriers": "holes"}, "method": {"name": "Boltzmann equation at a constant relaxation time, on HSE06's bands with spin–orbit coupling, as our own script fitted them to its levels and r²SCAN's", "program": "The DFT code and BoltzTraP2 26.3.1", "known_error": "In our only tests with gaps over 1 eV in r²SCAN, on three oxides and TiCoSb, whose gaps reach 2.2 eV, it fell short of all 14 measured coefficients, typically by a third. Our checks add no k-points between the lines that a note describes, so a value can occasionally be off by several times what they show, above all where many bands cross near an edge, as in a supercell."}, "notes": ["Each mass is that of one parabolic band with as many holes and the same conductivity or Seebeck coefficient.", "The values without an axis are for grains of all orientations side by side.", "While one sign of carrier conducts, the coefficient depends on how the relaxation time changes with energy, and not on its length. The second set of values has scattering in proportion to the density of states, which in doped crystals missed measurements by more, nearly always falling short, and sometimes had the wrong sign.", "Doping only moves the Fermi level in the static crystal's bands, which is crude at 10²¹ per cm³. Phonon drag and polarons are left out, and whether the crystal can be so doped or so heated isn't calculated.", "The remaining notes are on the crystal's structure and ground state.", "The gap in r²SCAN is typically 20 to 30% too narrow, by our tests."], "caution": "Some of these results are doubtful; see the notes after them.", "structure": {"cell": {"a": 11.556, "c": 5.401}, "sites": [["Na", "2a", 0, 0, 0], ["Na", "8g", 0.0891, 0.3946, 0.489], ["Y", "8g", 0.1154, 0.8177, 0.476], ["Si", "8g", 0.1037, 0.2471, 0.9887], ["O", "8g", 0.0338, 0.2076, 0.741], ["O", "8g", 0.0486, 0.1853, 0.2316], ["O", "8g", 0.1093, 0.3873, 0.0183], ["O", "8g", 0.2036, 0.7638, 0.0667], ["F", "2b", 0, 0, 0.5]], "relaxed_in": "r²SCAN", "starting_structure": "a calculated one from the Materials Project"}, "values": {"net_doping_per_cm3": [1e+18, 1e+19, 1e+20, 1e+21], "seebeck_coefficient_microvolt_per_K": {"300 K": [765, 567, 370, 184], "600 K": [836, 638, 440, 243], "900 K": [867, 669, 471, 272]}, "seebeck_coefficient_with_scattering_by_density_of_states_microvolt_per_K": {"300 K": [719, 521, 324, 147], "600 K": [820, 621, 423, 231], "900 K": [862, 664, 466, 269]}, "seebeck_coefficient_by_axis_microvolt_per_K": {"a": {"300 K": [758, 560, 362, 170], "600 K": [824, 626, 427, 230], "900 K": [859, 660, 462, 264]}, "c": {"300 K": [769, 571, 374, 191], "600 K": [842, 644, 446, 249], "900 K": [871, 673, 474, 276]}}, "conductivity_over_relaxation_time_1e18_per_ohm_m_s": {"300 K": [0.0032, 0.032, 0.31, 2.7], "600 K": [0.0022, 0.022, 0.22, 2.1], "900 K": [0.0018, 0.018, 0.18, 1.7]}, "conductivity_over_relaxation_time_by_axis_1e18_per_ohm_m_s": {"a": {"300 K": [0.0017, 0.017, 0.16, 1.4], "600 K": [0.001, 0.01, 0.1, 0.97], "900 K": [0.00081, 0.0081, 0.081, 0.77]}, "c": {"300 K": [0.0062, 0.062, 0.61, 5.4], "600 K": [0.0045, 0.045, 0.45, 4.3], "900 K": [0.0038, 0.038, 0.38, 3.6]}}, "fermi_level_below_the_valence_band_top_eV": {"300 K": [-0.18, -0.12, -0.06, 0.01], "600 K": [-0.41, -0.29, -0.17, -0.04], "900 K": [-0.65, -0.47, -0.29, -0.11]}, "conductivity_mass_in_electron_masses": {"300 K": [8.8, 8.9, 9.0, 10], "600 K": [13, 13, 13, 13], "900 K": [16, 16, 16, 16]}, "seebeck_mass_in_electron_masses": {"300 K": [8.2, 8.2, 8.2, 8.3], "600 K": [7.1, 7.1, 7.1, 6.9], "900 K": [6.0, 6.0, 6.0, 5.8]}, "highest_power_factor_over_relaxation_time_1e10_W_per_m_K2_s": {"300 K": 9.3, "600 K": 12, "900 K": 13}, "doping_at_that_power_factor_per_cm3": {"300 K": 1e+21, "600 K": 1e+21, "900 K": 1e+21}, "seebeck_coefficient_at_that_power_factor_microvolt_per_K": {"300 K": 184, "600 K": 243, "900 K": 272}, "gap_of_these_bands_eV": 6.69}, "ground_state": {"method": "r²SCAN", "program": "dft", "energy_above_hull_meV_per_atom": 3, "magnetic_order": "none"}, "notes_on_the_results": {"notes": ["The holes are so heavy that they may hop rather than move in bands, which the calculation assumes.", "The bands are r²SCAN's, corrected by a fit to HSE06's own levels at 36 k-points. Near the edges the fit misses a point that is left out of it by about 1 meV, on average.", "The bands have a gap of 6.69 eV, against a gap of 5.69 eV in r²SCAN with spin–orbit coupling.", "Within 0.3 eV of their top, the valence bands have maxima at a point near k = (0, 0, 0.17) (2 valleys), at the zone-boundary point k = (0.5, 0.5, 0) (2 valleys, 0.06 eV lower), at the zone-boundary point k = (0.5, 0.5, 0) (one valley, 0.09 eV lower), at a point near k = (0.01, 0, 0.6) (2 valleys, in one spin–orbit branch, 0.18 eV lower) and further off at other points. Here k is in the reciprocal axes of the conventional cell. Valleys with a barrier of under 15 meV between them count as one. Where the coupling parts the spins, a valley that is named for a point may lie beside it. Where two bands cross, the interpolation can make the crossing look like a valley.", "The sums count the calculated bands' states within 1.2 eV of the band edges, with BoltzTraP2's limit on the Fermi function's argument (fd._FD_XMAX) set to 60. For the second set, our script finds the mean squared velocity at each energy in bins of 0.005 meV, on up to eight randomly shifted k-meshes.", "BoltzTraP2 interpolated the bands from 338 k-points that symmetry leaves distinct, and misses further points near the edges by about 1 meV. The crystal's lattice planes lie up to 8.2 Å apart, so each k-point near a band edge was put on a line of 16 across the zone, at right angles to those planes. As a check, the sums were repeated with lines of half as many, with other random shifts. That changes the given tables of Seebeck coefficients and conductivities by 1% or less, with a coefficient's size taken as at least 86 μV/K and at most 500.", "The highest power factor is sought among the dopings of 10¹⁷ to 10²¹ per cm³ that give the coefficient the carriers' own sign, and leave the Fermi level within 0.5 eV of the gap. At 300, 600 and 900 K it is still rising at one of those limits."]}, "run_times": {"this_property": ["r²SCAN+SOC single point with band energies, 5 runs (30 atoms, 24 k-points): from 18 s (bands at 3 k-points) to 2.1 min (bands at 57 k-points) on 16 vCPUs (Intel Xeon), summing to 4.7 min.", "Gaussian-process model of a hybrid's correction to the bands, 3 runs: 2 s each on 4 vCPUs (AMD EPYC), summing to 6 s.", "HSE06+SOC single point with band energies, 5 runs (30 atoms, 3×3×3 k-mesh, bands at 6 k-points, light settings): 3.0 to 7.5 min each on 16 vCPUs, summing to 30 min.", "r²SCAN+SOC single point with band energies, 4 runs (30 atoms, 24 k-points): from 3.0 min (bands at 71 k-points) to 11 min (bands at 72 k-points) on 16 vCPUs (Intel Xeon), summing to 21 min.", "BoltzTraP2, band interpolation and Boltzmann transport, 2 runs (30 atoms, 36 bands): 56 s (144 irreducible k-points) and 61 s (338 irreducible k-points) on 4 vCPUs (AMD EPYC).", "BoltzTraP2, band interpolation and search for valleys (30 atoms, 36 bands, 59 irreducible k-points): 4 s on 4 vCPUs (AMD EPYC).", "Together these used 15 vCPU-hours."]}}